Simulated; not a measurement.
{"formula": "Rb2PuI2Cl4", "space_group": "C2/m", "property": "relaxed structure and formation energy", "method": {"name": "r²SCAN+rVV10", "program": "dft", "known_error": "On compounds of Pa to Cm in our tests, with or without rVV10, it missed over 50 measured formation enthalpies by 0.07 to 0.08 eV per atom and 147 volumes by 2.2% on average."}, "notes": ["A learned potential took the relaxation's first steps, and DFT finished it. No distortion of lower symmetry was looked for, except any that an order of spins or orbitals brings, so the crystal may be unstable against one.", "The values with spin–orbit coupling rest on a further run, with no atom moved and the spins started along c. All the others leave it out. With Pa to Cm we haven't tested the coupling's effect on the formation energy against measurement, and it can differ much between functionals and between programs.", "The hull is built from a list of measured and predicted phases of these elements, in the same method. Most of those were relaxed by a learned potential and then loosely by DFT, which in a few left the potential's cell as it was.", "In our tests the cohesive energies of Th to Cm missed by up to 1 eV per atom.", "The density takes Pu's mass number as 244.", "The formation energy is relative to bcc Rb, distorted δ-Pu (not its usual form, antiferromagnetic in r²SCAN+rVV10, unlike the real metal), solid I₂ and Cl₂ molecules.", "Our list of phases has no other structure of this formula, so none was compared.", "A partly filled 5f shell has several states in r²SCAN, and a calculation can end in one that is up to 0.1 eV per atom above the lowest, with another gap and another ranking of the magnetic orders. An order of the 5f electrons can distort a crystal far more here than it really does: in our tests it strained a cubic one by 3.5%.", "The moments on plutonium are the spins alone, without the orbital moment, which opposes the spin and is usually as large or larger. The real moments on plutonium, and their order, may be quite different, or they may vanish.", "Plutonium has no stable isotope, so this crystal is radioactive.", "Its gap is called direct or indirect in the zone of the magnetic cell, which is twice as large as the crystal's primitive cell and folds its bands. r²SCAN puts the filled 5f levels of plutonium too high and the empty ones too low, so the real gap may be much wider than r²SCAN's, as it was by 1.5 to 2 eV in our tests of three dioxides.", "r²SCAN+rVV10 can choose the wrong magnetic order, or give one to a crystal that really has none."], "structure": {"cell": {"a": 13.279, "b": 7.448, "c": 7.7, "beta": 123.29}, "sites": [["Rb", "4i", 0.2413, 0, 0.6933], ["Pu", "2a", 0, 0, 0], ["I", "4i", 0.2668, 0, 0.1953], ["Cl", "8j", 0.0373, 0.2405, 0.273]], "relaxed_in": "r²SCAN+rVV10", "before_relaxation": {"source": "a calculated one from the Alexandria database", "space_group": "I4/mmm", "cell": {"a": 7.856, "c": 11.356}, "sites": [["Rb", "4d", 0, 0.5, 0.25], ["Pu", "2a", 0, 0, 0], ["I", "4e", 0, 0, 0.2658], ["Cl", "8h", 0.2326, 0.2326, 0]]}}, "values": {"formation_energy_eV_per_atom": -1.994, "energy_above_hull_meV_per_atom": 55, "cohesive_energy_eV_per_atom": 3.5, "band_gap_eV": 0.89, "gap_is_direct": false, "least_direct_gap_eV": 0.99, "density_g_per_cm3": 4.23, "volume_Å3_per_atom": 35.36, "magnetic_order": "antiferromagnetic", "kind_of_order_is_decided_in_this_method": true, "net_moment_μB_per_formula_unit": 0.0, "formation_energy_with_spin_orbit_eV_per_atom": -2.003, "band_gap_with_spin_orbit_eV": 0.81, "dimensions_of_bonding": 3, "is_polar": false, "nearest_neighbours_Å": {"Pu–Cl": 2.59, "Pu–I": 2.99, "Rb–Cl": 3.38}, "neighbours": {"Rb": "4 Cl (2 at 3.38 and 2 at 3.41 Å) and 4 I (1 at 3.69, 2 at 3.84 and 1 at 4.03 Å)", "Pu": "4 Cl at 2.59 Å and 2 I at 2.99 Å [PuCl₄I₂ octahedron, angles 87 to 93°]", "I": "1 Pu at 2.99 Å and 4 Rb (1 at 3.69, 2 at 3.84 and 1 at 4.03 Å)", "Cl": "1 Pu at 2.59 Å and 2 Rb at 3.38 and 3.41 Å"}, "lowest_mixture_of_other_formulas": [{"formula": "Rb2PuCl5", "space_group": "Pnma", "share_of_atoms": 0.578, "formation_energy_eV_per_atom": -2.468, "structure_is_from": "the Materials Project"}, {"formula": "RbI3", "space_group": "Pnma", "share_of_atoms": 0.222, "formation_energy_eV_per_atom": -0.905, "structure_is_from": "the Materials Project"}, {"formula": "PuCl3", "space_group": "P6_3/m", "share_of_atoms": 0.111, "formation_energy_eV_per_atom": -2.514, "structure_is_from": "the Materials Project"}, {"formula": "Rb2PuI5", "space_group": "Pnma", "share_of_atoms": 0.089, "formation_energy_eV_per_atom": -1.611, "structure_is_by_analogy": true}], "energy_above_that_mixture_meV_per_atom": 55}, "notes_on_the_results": {"notes": ["The crystal's relaxation began in space group I4/mmm with 9 atoms in the primitive cell, and didn't keep that symmetry."]}, "run_times": {"relaxation_and_ground_state": ["The learned potential PET-OMat, first guess at the structure, which DFT may not use (9 atoms): 7 s on 4 vCPUs (AMD EPYC).", "r²SCAN+rVV10 single point, 5 runs (spin-polarised): from 41 s (9 atoms, 75 k-points, light settings) to 93 s (18 atoms, 32 k-points, light settings) on 4 vCPUs (Intel Xeon), summing to 5.9 min.", "r²SCAN+rVV10 single point, 3 runs (18 atoms, 32 k-points, spin-polarised, light settings): 31 to 81 s each on 16 vCPUs (Intel Xeon), summing to 3.0 min.", "r²SCAN+rVV10 relaxation, 5 runs (spin-polarised): from 46 s (9 atoms, 5×5×5 k-mesh, 2 steps) to 13 min (18 atoms, 32 k-points, 20 steps) on 16 vCPUs (Intel Xeon), summing to 23 min.", "r²SCAN+rVV10 single point with band energies, 3 runs (18 atoms, spin-polarised): from 88 s (24 k-points, bands at 10 k-points) to 2.9 min (64 k-points, bands at 53 k-points) on 16 vCPUs (Intel Xeon), summing to 6.9 min.", "r²SCAN+rVV10+SOC single point with band energies (18 atoms, 24 k-points, bands at 10 k-points): 11 min on 16 vCPUs (Intel Xeon).", "Together these used 12 vCPU-hours."]}}